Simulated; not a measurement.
{"formula": "MgSn2O3", "space_group": "Pnma", "property": "point defect", "of": {"defect": "Cl on O's site", "site": ["O", "4c", 0.0409, 0.25, 0.2675]}, "method": {"name": "HSE06 supercell at one k-point, with the atoms held where r²SCAN left them after a search in PBEsol, and corrected for its size", "program": "VASP 6.6.1, with our DFT code for the band gap and the permittivities, and pydefect 0.10.1 for the correction"}, "notes": ["VASP then ran HSE06 on three of the defect's structures and on the perfect cell, with the atoms held. Those are the states that were stable in r²SCAN or might become so, and the hybrid hasn't tested any other charge. The valence-band top is the perfect cell's highest level, moved by r²SCAN's step from its k-point to the true top, and the gap of 1.6 eV is HSE06's by our DFT code. These values leave out spin–orbit coupling, which hardly changes the ground state's gap.", "Only the nearest neighbours are listed, so longer bonds may be left out.", "The remaining notes are on the crystal's structure and ground state.", "The gap in r²SCAN is typically 20 to 30% too narrow, by our tests."], "caution": "Some of these results are doubtful; see the notes after them.", "values": {"host_band_gap_eV": 1.62, "stable_charges": [1, 0], "further_charges_may_be_stable": true, "transition_levels": [{"charges": "+1/0", "above_valence_band_eV": null, "below_conduction_band_eV": null}]}, "structure": {"cell": {"a": 6.298, "b": 3.62, "c": 16.485}, "sites": [["Mg", "4c", 0.2205, 0.25, 0.1681], ["Sn", "4c", 0.2677, 0.25, 0.5037], ["Sn", "4c", 0.3571, 0.25, 0.8326], ["O", "4c", 0.0409, 0.25, 0.2675], ["O", "4c", 0.088, 0.25, 0.0513], ["O", "4c", 0.1771, 0.25, 0.6346]], "relaxed_in": "r²SCAN", "starting_structure": "a calculated one from the Open Quantum Materials Database"}, "ground_state": {"method": "r²SCAN", "program": "our DFT code", "energy_above_hull_meV_per_atom": 101, "magnetic_order": "none"}, "notes_on_the_results": {"notes": ["Charges from +1 to −1 were calculated, in a supercell of 96 atoms whose images lie 9.6 Å apart. There, at one mean-value k-point, away from Γ, VASP relaxed 13 defect structures with PBEsol, and then, with r²SCAN, the best at each charge that the defect held. A relaxation stops, often at its first step in the second functional, once it is predicted to gain under 4 meV more in the first or 8 meV in the second, and that gain is counted. One that runs out of steps may have up to 50 meV left. The size correction (after Kumagai and Oba) uses a static permittivity of 12 to 20 by axis. Of three sites it is on the one that is lowest at a charge of +1, by 0.62 and 1.07 eV in PBEsol. Its other charges were started only there, and on another site its levels may differ.", "A carrier is widely spread in the hybrid. In so small a cell its exchange with itself and the size correction then make its level too deep, so that isn't settled.", "As the Fermi level rises through the gap, the defect's charge goes from +1 to 0. (+1/0) isn't settled, and came out 1.60 eV above the valence-band top and 0.03 eV below the conduction-band bottom. No negative state was found to be stable in the gap (though the crossing (0/−1) lies only 0.10 eV inside the conduction band).", "Counting from the valence-band top, the study from r²SCAN's energies, in the same gap, has (+1/0) not settled.", "At a charge of +1, it has 2 Mg at 2.31 to 2.65 Å and 2 Sn at 2.79 Å, where O had 2 Mg at 1.99 to 2.28 Å and 2 Sn at 2.20 Å, and lies 0.4 Å off the site. At a charge of 0, with one unpaired electron and 34% of the atoms' spin on three Sn, it has 2 Mg at 2.29 to 2.64 Å, where O had 2 Mg at 1.99 to 2.28 Å and 2 Sn at 2.20 Å (of which 2 Sn are now 2.87 Å away), and lies 0.5 Å off the site.", "At a charge of 0 a carrier has a wide orbital, which in so small a cell gains up to 0.09 eV too much by exchange with itself, so it may be bound that much less. At a charge of 0 the structure wasn't relaxed in the hybrid, and may spread the electron too far in so polar a crystal, so its level may be deeper.", "At a charge of −1 the extra electrons spread widely from each of the search's usual starting structures that settled in PBEsol, whose conduction band lies too low. So four distorted starting structures were relaxed again at a k-point where that band lies 0.27 eV higher. None gave a settled structure with those electrons localised in the gap. A DX centre isn't ruled out."], "on_the_method": {"known_error": "Twenty donors' levels were 0.13 eV from measured ones on average, but the eight deeper than 0.1 eV were 0.3 off and the worst 1.2."}}, "run_times": {"this_property": ["Our DFT code, r²SCAN single point (24 atoms, 30 k-points): 14 s on 4 vCPUs (AMD EPYC).", "Our DFT code, HSE06 single point with band energies (24 atoms, 64 k-points, bands at 1 k-point): 2.7 min on 32 vCPUs (AMD EPYC).", "Our DFT code, r²SCAN single point with band energies (24 atoms, 64 k-points, bands at 4 k-points): 30 s on 4 vCPUs (AMD EPYC).", "Our DFT code, r²SCAN DFPT Γ-point phonons, permittivity and Born charges with their ground state (24 atoms, 48 k-points, 231-point k-mesh for the density and further k-points of its own for the field's response): 4.8 min on 16 vCPUs (AMD EPYC).", "pydefect, finite-size charge corrections, 17 runs: 2 to 6 s each on 4 vCPUs, summing to 53 s.", "Its runs, timed or not, include those on the perfect crystal, and the semilocal search for the defect's structures."]}}